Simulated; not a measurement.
{"formula": "Y2MgSe3", "space_group": "I4/mmm", "property": "orbital make-up of the electronic states", "method": {"name": "r²SCAN, with Löwdin's projections of the states", "program": "our DFT code", "known_error": "In our tests on 61 crystals, our DFT code and VASP agreed within 0.05 eV on a centre and 1 point on a share nine times in ten, but another choice of orbitals often changes a share by 10 to 60% of itself, and typically moves a centre by 0.1 eV, or by 0.3 for an early metal's d and 0.7 for a metal's p."}, "notes": ["Our DFT code projects the states on free atoms' orbitals, made orthogonal by Löwdin's method, and our own script averages over energy, so counts and shares are approximate.", "A shell's centre is the mean energy of the middle 80% of its filled states, over all its element's atoms, and its marks are the means around their 10% and 90% points. Its count includes its share of the bonds, so a formally empty shell has one too.", "Energies are from the Fermi level, and states are counted down to −17 eV. A shell may have gaps between its marks, so its centre is a mean and needn't be a level. Weight in a distant band can pull a mark far out, and the centre too.", "Densities of states are of both spins, and are converged to about 5%, except beside narrow peaks and in dips. Those at the Fermi level are averaged over about 0.1 eV, so beside a steep edge they take in its tail.", "The rest of the states lies in shells that aren't named, such as most elements' outer s, or in no orbital, as between the atoms. Most metals' empty p shells aren't projected on, so their neighbours' counts and shares take in part of that weight.", "The d shell of Y is wide enough to take in part of the neighbours' states, so its weight in the filled states and at the Fermi level can be too high.", "These states are calculated without spin–orbit coupling, which would split Se 4p."], "structure": {"cell": {"a": 3.992, "c": 17.302}, "sites": [["Y", "4e", 0, 0, 0.3243], ["Mg", "2a", 0, 0, 0], ["Se", "2b", 0, 0, 0.5], ["Se", "4e", 0, 0, 0.1558]], "relaxed_in": "r²SCAN", "starting_structure": "a calculated one from the Alexandria database"}, "values": {"filled_shells": {"Y 4d": {"electrons_per_atom": 2.2, "centre_eV": null, "lower_mark_eV": null, "upper_mark_eV": -0.3}, "Se 4p": {"electrons_per_atom": 4.9, "centre_eV": -4.8, "lower_mark_eV": -6.3, "upper_mark_eV": -3.4}}, "states_at_the_fermi_level_per_eV_per_atom": 0.28, "mean_states_per_eV_per_atom_in_ranges_from_the_fermi_level": {"−1.5 to 0 eV": 0.22, "−0.3 to 0 eV": 0.32, "0 to 0.3 eV": 0.25, "0 to 1.5 eV": 0.42}, "shares_at_the_fermi_level_percent": {"Y 4d": 78, "Se 4p": 10, "the rest": 11}, "states_at_the_fermi_level_per_eV_per_atom_of_its_element": {"Y 4d": 0.65, "Se 4p": 0.058}}, "ground_state": {"method": "r²SCAN", "program": "our DFT code", "energy_above_hull_meV_per_atom": 68, "magnetic_order": "none"}, "notes_on_the_results": {"notes": ["Part of Y 4d lies far down, among the s bands, which pull its lower mark down to −10.9 eV, and can pull its centre too, which comes out at −3.60 eV, so neither is given as a value.", "Within 1.5 eV of the Fermi level the density of states, per eV and atom and averaged over about 0.1 eV, is highest (0.57) at +1.45 eV. Within 1.5 eV of the Fermi level it is lowest (0.033) at the lower end of that range."]}, "run_times": {"this_property": ["Our DFT code, r²SCAN single point with density of states (6 atoms, 9×9×9 k-mesh, 17×17×17 k-mesh for the density of states): 15 s on 16 vCPUs (AMD EPYC)."]}}